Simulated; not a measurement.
{"film": "CoSi2", "face": "CoSi₂(110)", "precursor": "Co(iPr-dad)2", "co_reactants": ["SiH4"], "abbreviations": {"iPr-dad": "1,4-diisopropyl-1,4-diazabutadiene, C8H16N2"}, "about": "A calculated cycle of thermal atomic layer deposition (ALD), in growth on one face of the film itself, so it says nothing of nucleation on another material. Its values are calculated, and use a measurement only where they say so. The precursor and the process may never have been tried, and volatility wasn't calculated. * marks an adsorbed species, (g) a gas and (s) a solid. Formulas show which atoms are joined, and no multiple bonds.", "caveat": "In rev-vdW-DF2's tests of this slab with Cl, CO and an adatom, a finer k-mesh than the energies' moved an energy of adsorption by up to 0.03 eV (1.8%), a wider cell (where the site was the same) by 0.02 eV (1.3%), and more held layers by 0.03 eV (1.8%), where the percentages are of those energies' mean size.", "series": ["Thermal ALD on CoSi₂(110) with SiH4, in which the metal's precursor changes", "Thermal ALD on CoSi₂(110) from Co(iPr-dad)2, in which the co-reactant changes", "Thermal ALD from Co(iPr-dad)2 and SiH4, in which the film or its face changes"], "conditions": "Co(iPr-dad)2 at 10 Pa for 2 s, then SiH4 at 100 Pa for 10 s, each followed by 5 s in vacuum.", "method": {"slab": "The slab was cut from the crystal at rev-vdW-DF2's lattice (a = 5.349 Å), and is 7.6 Å thick, with its lowest 60% of atoms held and Co and Si outermost. In rev-vdW-DF2 its surface energy is 16% above that of the lowest face that was tried, (111), at chemical potentials midway between those of the film's equilibria with its two neighbouring solids.", "dft": "Plane-wave PAW DFT in our DFT code. Each adsorbed fragment and each step was calculated alone on a slab about 11 to 14 Å wide. Learned potentials proposed poses and paths, and rev-vdW-DF2 gave the structures and the adsorbates' harmonic vibrations. r²SCAN+rVV10, optB88-vdW and RPBE are single points on those. optB88-vdW is close kin to rev-vdW-DF2, so their agreement shows little. RPBE has no dispersion, and can leave a molecule unbound on those structures, which acts as a false barrier to its landing, so its kinetics means little for bulky precursors.", "network": "The steps were listed by rule: the loss of each ligand, the scissions of small fragments, chosen transfers of H and of ligands, and the ways to volatile products. A step outside that list may be faster. A metal complex or silane that any of our cycles doses is taken only in the pose in which it lands, even where a step makes it on the face. Some have a form that is lower by 0.2 to about 2 eV, so such a step can be far too slow. A larger ligand breaks down only by the one or two routes that a rough search with the learned potential PET-MAD found easiest, and takes H in one order. That choice matters: for one Ru precursor, adding other cycles' carbon fragments cut the growth 7 to 600 times, and the precursor's own deposition thousands of times.", "rates": "Harmonic transition-state theory, on the adsorbates' own modes less a saddle's lowest, with those under 50 cm⁻¹ raised to that, and ideal gases with their full entropy. There's no tunnelling, and equivalent paths count once. Diffusion and a molecule's landing in its adsorbed state are assumed to have no barrier. An atom joins or leaves a solid, with no barrier, as a bare adatom. On a flat face a lone one usually lies well above the solid, so the last ligand may leave more easily at a real step or island. A metal atom can also do so with one of the face's O, as at a kink, and in a further run with one halogen. Either can give etching, which may or may not be real. Where DFT's layers of a compound film's own elements, or of Al or Zn, gather into islands, atoms also pass straight between those and the solids, which can speed etching as well as growth, though a step's values are a lone adatom's. Other atoms first have to leave theirs.", "simulation": "Our own mean-field rate equations, with 15 sites a nm² and nothing fitted to measurements, ran from the clean face for up to 100 cycles. Residues can go on building up for thousands, so even a growth that isn't marked as still changing may later fall, or stop. By-products never return, one with a metal, Si or B but no C or H leaves no faster than its vapour pressure in that functional allows (where it isn't also a reactant, and the calculated solids and 100 Pa of O2 can make it up; RPBE's is often many powers of ten above the others', and can give false etching), and the face keeps its structure. In a cycle, residues stay on top and block the face, and a solid that their chemical potentials favour is only noted. The precursor was also run by itself, on the steps that all its cycles on this face share, and once more with its metal's carbides, nitrides, oxides and phosphides free to grow and one atomic layer of the film within reach. Any carbon of its own can also become graphite, with no barrier, in a third such run, and in no other. In those three its own O, and its N except on a nitride, are crowded as its other fragments are. No other solid has a surface of its own, so the model can miss the growth of an oxide that ends a real window. The cycles ended sooner only where they repeated exactly, or were very slow to integrate. Any others are marked as still changing if their deposit varied by over 5% plus 0.005 atoms a nm² in the last 30, unless they swing. A swing's mean can depend on the time steps. The metal and each calculated compound of the film's two elements can grow, with no barrier to nucleation or to mixing, though a bare metal atom reaches a compound only through its pure solid, and one atomic layer of the earlier film can react in each cycle, or in the whole of a reactant's run by itself. Many windows rest on that depth. Si or B that nothing takes up stays adsorbed, so its dose limits itself by assumption. Bare foreign adatoms that are under 1e-20 a site name no solid, unless the face also holds islands of them, or bare carbon chains.", "crowding": "A fragment's binding weakens as in DFT's layers of it, or of one with the same two or more atoms other than H, and steeply beyond the densest, which a small cell can make too sharp for a large ligand. Any other, and NH3, is raised by the layer's spreading pressure times its van der Waals footprint, and if it's volatile by at most its binding. Any attraction in DFT's layers is left out, unless single atoms gather into islands. A gas with a calculated vapour pressure counts as volatile above 1e-4 Pa, a sharp switch that can itself start or stop the growth. Only this cycle's own layers lend their curves, so another cycle on this face may crowd the same fragment differently. A molecule that may lie on top of the layer takes almost no room, so one that evaporates slowly can pile up past a layer. A metal complex's saddle is raised as its reactants are, and any other by the mean of its two sides. There are no hydrogen bonds between unlike species, so NH3 and H2O are hindered too much. In 5678 of our rev-vdW-DF2 calculations of a fragment or a saddle in a layer of another, made after this rule was chosen, the mean rise was 0.52 eV, and 0.80 eV by this rule, whose mean error was 0.50 eV (77% of the rises' mean size). 40% of those layers were of O, CO, Cl or F, and 75% on pure metals. A full layer can jam, since a step's products need their whole size in it, which can give a false lack of growth. Growth can be very sensitive to those sizes: making one residue 7% smaller cut one cycle's a hundredfold, and giving fragments that differ only in H their own sizes, in place of one, moved some onsets by over 200 K, in several functionals alike. The model also assumes that H crowds only H, that bare metal atoms crowd only each other, that a co-reactant's own O, N, halogen, Si, B, Al or Zn species crowd only each other (but for O beside a halide or oxide precursor), and that all the rest crowd each other. In DFT's layers those groups do crowd each other. The assumption stands in for a real layer's defects and for reactions on top of it, so the groups' amounts can add up to more than a real face holds. One further run has a single group. Where a layer was calculated in two cells, and its lone fragment binds more strongly in the wider one than in the narrower, that gain is left out, as is any smaller repulsion."}, "checks_against_measurements": ["This model missed our pass mark against published processes (70% of each outcome right, and temperatures within 50 K, better than guessing their median and 75% in order). So did an earlier version, whose cases guided its changes. It ran at its own doses, on flat faces, and is fitted to no case, but wasn't built blind to any. Growth counted, self-limited or not, at any temperature that the paper tried, unless one foreign solid stayed favoured. The figures are rev-vdW-DF2's. Its new cases are too few for a pass. Of 6 processes that grew the metal, it grew it in 3, but all of those are just old cases with one more dose. In 6 that grew an oxide or a nitride, it grew no metal, but nothing else either. For 7 precursors, its temperatures of decomposition were a mean 219 K from the published ones (42% of the absolute temperature; +162 K with its sign), or 120 K (23%; +40 K) if their carbon can become graphite, against 85 K for guessing their median. Many of the published ones are only upper bounds, and one is disputed. On the old cases, which are no test of the changes, it grew the metal in 19 of the 24 that did (RPBE in 4, and rev-vdW-DF2 in 2 if every adsorbate crowds every other), and wrongly in 3 of the 11 that didn't. It was off by 78 K (16%; +58 K) in 18 lowest reported temperatures of growth, against 47 K for guessing, and by 267 K (50%; +255 K) in 8 of decomposition, or 126 K (24%; +37 K) with graphite, against 86 K. Temperatures outside 50 to 650 °C count as those ends, and without graphite 9 of the 15 precursors didn't decompose below 650 °C. Most of the processes that grew the metal burn the ligands of Ru, Rh or Ir, and none confirms the model's growth from a chloride, or of a silicide or an aluminide.", "The model also missed our pass mark on published processes for Co, Cu, Ni, Pt, W and four nitrides, with no silicide or aluminide among them. They were listed beforehand, but the model was then changed after runs on closely related cycles, and a few weren't calculated. In rev-vdW-DF2 it grew the metal in 13 of 15 that did (7 if every adsorbate crowds every other, and 4 in RPBE), though two of those were only a Cu precursor's own decomposition. The count stayed at 13 until more of nitrogen's steps were added, which made it 14, but that came after these results had been seen, so the gain is no test. It grew the metal in just 2 of 12 more that had been set aside as poorer tests. It grew a conducting nitride in 2 of 10 that did, and only from 450 °C. Of 28 that gave an oxide, another nitride or nothing, it wrongly grew the conductor in 11 (4 with that crowding), and nothing in 14. With O₂ or O₃ as the only co-reactant, all 12 processes of Co, Cu, Ni and W really gave oxides, but it gave the metal in 7. It was off by a mean 122 K (23% of the absolute temperature; +89 K with its sign) in 11 lowest reported temperatures of growth, most of all on the nitrides, against 79 K for guessing their median. In 11 temperatures of decomposition, many only bounds and none on Cu or Ni, it was off by 264 K (51%; +264 K), or 135 K (26%; +84 K) with graphite, against 66 K. Those figures count as 650 °C the 2 that didn't grow below that, and the 7 that didn't decompose (1 with graphite).", "Against the tabulated enthalpies of 26 whole reactions of 12 precursors (halides, carbonyls and RuO₄), for each molecule of precursor, the mean absolute error was 1.57 eV (47% of the mean size) in rev-vdW-DF2, 1.59 (47%) in r²SCAN+rVV10, 1.94 (57%) in optB88-vdW and 1.76 (52%) in RPBE. Every one was too far uphill in every method, so the methods' spread doesn't show this error. VASP repeated three of them in all but RPBE, and was a further 0.05 to 0.36 eV uphill (2% to 13% of the error). In rev-vdW-DF2, 93 differences between them of over 0.3 eV (5.1 on average) were 15% off, and 95% had the right sign. So rev-vdW-DF2 missed our pass mark (0.5 eV and 15%). For 3 that burn two precursors' ligands, the mean absolute error was 5.53 eV (8.9% of the mean size) in rev-vdW-DF2, 4.46 (7.1%) in r²SCAN+rVV10, 5.67 (9.1%) in optB88-vdW and 4.88 (7.8%) in RPBE. So rev-vdW-DF2 missed our pass mark (the same).", "Against 15 barriers of small molecules on Ru, Rh, Ir and NiAl, derived from measurements (three are those of functionals that match molecular beams, one of them RPBE), the mean absolute error was 0.41 eV (46% of the mean size) in rev-vdW-DF2, 0.50 (55%) in r²SCAN+rVV10, 0.35 (39%) in optB88-vdW and 0.16 (18%) in RPBE. On average rev-vdW-DF2 put the 7 from the gas 0.56 eV (77%) too low, the 5 splittings on the surface 0.29 eV (31%) too low and the 3 recombinations 0.28 eV (22%) too high. In rev-vdW-DF2, 29 differences between them of over 0.2 eV (0.87 on average) were 58% off, and 86% had the right sign. So rev-vdW-DF2 missed our pass mark (0.2 eV and 25%, with differences under 50% off and 85% right in sign). RPBE met it. Trends between faces are barely tested. No measured case had a halogen, a precursor or a large ligand, or was on Mo or a silicide.", "Against 9 binding energies of H, O and small molecules on Ru, Rh and Ir, derived from measurements, the mean absolute error was 0.33 eV (29% of the mean size) in rev-vdW-DF2, 0.49 (43%) in r²SCAN+rVV10, 0.33 (29%) in optB88-vdW and 0.29 (25%) in RPBE. In rev-vdW-DF2, all of them were too strong. RPBE's error is mostly that of NH₃ and two alkanes, which it binds too weakly or not at all. In rev-vdW-DF2, 7 differences between them of over 0.2 eV (0.61 on average) were 25% off, and 100% had the right sign. So rev-vdW-DF2 missed our pass mark (0.2 eV and 25%, with differences under 50% off and 85% right in sign). Trends between faces are barely tested. No measured case had a halogen, a precursor or a large ligand, or was on Mo or a compound."], "this_network": {"fragments": 79, "steps": {"with a saddle": 105, "with no saddle on their lowest proposed path": 1, "dropped, since a fragment of theirs falls apart by itself": 1}, "layers": 16}, "how_steps_are_given": "Each functional's list is the reaction energy and the barrier (electronic, in eV), and log10 of the rate constant per second at 200, 300 and 400 °C. All are for the bare face, and count from reactants that lie apart, so crowding changes them. A rate is the constant times each reactant's coverage, and a landing's is for one site at its dose's pressure. The bonds and the prefactor are rev-vdW-DF2's, and the prefactor goes with the electronic barrier at 300 °C. The lists of fastest steps rank only scissions, chosen transfers and desorption, and not additions or most other reverse steps, which may be faster.", "cycle": {"simulation": "rev-vdW-DF2's at 400 °C", "outcome": "no growth of CoSi2, with solid SiC favoured", "route": "A closed route for one unit of film, which doesn't run at any useful rate. It's pieced together from the commonest steps in any of that simulation's cycles, with a preference for taking up a co-reactant and for ordinary by-products.", "net": {"reaction": "Co(iPr-dad)2(g) + 2 SiH4(g) → CoSi2(s) + 4 CH3CCH(g) + 4 HCN(g) + 10 H2(g)", "electronic energy, and free energy at 200, 300 and 400 °C with each gas at 1 bar, in eV": {"rev-vdW-DF2": [14.36, 1.81, -0.37, -2.56], "r²SCAN+rVV10": [16.1, 3.54, 1.37, -0.83], "optB88-vdW": [14.37, 1.81, -0.36, -2.56], "RPBE": [11.8, -0.75, -2.93, -5.13]}, "agreement": "The functionals disagree on the sign at 300 °C, where they differ by up to 4.30 eV, or 342% of its mean size.", "by_other_methods": {"about": "Enthalpy at 298 K, partly from measurement. The gases and the solid's free atoms are in each method, in Gaussians, with rev-vdW-DF2's vibrations. The atoms condense by their elements' measured enthalpies of sublimation (CRC Handbook, 2000), and a compound forms from its elements in rev-vdW-DF2. It has no spin–orbit coupling, whose lowering of a heavy atom would put deposition further downhill. No rate or simulation uses it. Against the tabulated enthalpies of 12 reductions of gaseous halides and oxides by H₂, the mean absolute error was 0.46 eV (20% of the mean size) in ωB97M-V, 0.55 (23%) in ωB97M(2) and 0.35 (15%) in CCSD(T). So ωB97M-V missed our pass mark (0.5 eV and 15%). On the 26 reactions by which the slabs' methods were checked, the mean absolute error was 0.72 eV (21% of the mean size) in ωB97M-V, 0.85 (25%) in ωB97M(2) and 0.32 (9.4%) in CCSD(T). On the 3 that burn ligands, the mean absolute error was 1.68 eV (2.7% of the mean size) in ωB97M-V, 1.68 (2.7%) in ωB97M(2) and 0.32 (2.1%) in CCSD(T) (on the 1 that gave a value). No scored case had Rh or Ir. The double hybrid ωB97M(2) can break down on Ni and Co complexes: it gives 4.0 eV for Ni(CO)4 → Ni + 4 CO, over twice CCSD(T)'s 1.9. No scored case had Co.", "enthalpy_at_25_°C_eV": {"ωB97M-V": 12.03, "ωB97M(2)": 11.9}}}, "doses": [{"dose": "Co(iPr-dad)2", "sum": "Co(iPr-dad)2(g) + 2 Si* → CoSi2(s) + 4 CH3CCH(g) + 4 HCN(g) + 6 H2(g)", "steps": [{"step": "Co(iPr-dad)2(g) → Co(iPr-dad)2*", "rev-vdW-DF2": [-1.9, 0.0, 3.6, 3.6, 3.6], "r²SCAN+rVV10": [-2.29, 0.0, 3.6, 3.6, 3.6], "optB88-vdW": [-2.06, 0.0, 3.6, 3.6, 3.6], "RPBE": [1.47, 1.47, -23.5, -20.6, -18.5]}, {"step": "Co(iPr-dad)2* → Co(CH3CH(CH3)NCHCNCH(CH3)CH3)(iPr-dad)* + H*", "rev-vdW-DF2": [-1.77, 0.91, 7.1, 8.5, 9.5], "r²SCAN+rVV10": [-1.58, 1.43, 1.6, 4.0, 5.6], "optB88-vdW": [-1.58, 0.98, 6.4, 7.9, 9.0], "RPBE": [-1.65, 0.14, 13.0, 13.1, 13.1], "bonds_at_the_saddle": "C–H 1.54 Å", "log10_prefactor": 16.6}, {"step": "Co(CH3CH(CH3)NCHCNCH(CH3)CH3)(iPr-dad)* → Co(iPr-dad)* + CH3CH(CH3)NCHCNCH(CH3)CH3*", "rev-vdW-DF2": [-2.17, 0.87, 4.5, 5.9, 6.9], "r²SCAN+rVV10": [-2.4, 0.62, 7.2, 8.1, 8.8], "optB88-vdW": [-2.01, 1.01, 3.0, 4.7, 5.9], "RPBE": [-2.37, 1.21, 0.9, 2.9, 4.3], "bonds_at_the_saddle": "Co–N 2.30 Å", "log10_prefactor": 13.6}, {"step": "Co(iPr-dad)* → Co* + iPr-dad*", "note": "Its lowest proposed path had no saddle. Any further barrier is the height of a pose on that path over the lowest one.", "rev-vdW-DF2": [-0.3, 0.5, 8.2, 9.2, 9.9], "r²SCAN+rVV10": [-0.36, 0.62, 6.9, 8.2, 9.0], "optB88-vdW": [-0.29, 0.47, 8.5, 9.4, 10.1], "RPBE": [-0.17, 0.26, 10.8, 11.3, 11.7], "log10_prefactor": 13.6}, {"step": "iPr-dad* → CH3CH(CH3)NCHCNCH(CH3)CH3* + H*", "rev-vdW-DF2": [-0.14, 0.48, 10.1, 10.8, 11.2], "r²SCAN+rVV10": [-0.25, 0.6, 8.9, 9.7, 10.3], "optB88-vdW": [-0.13, 0.55, 9.4, 10.1, 10.7], "RPBE": [-0.34, 0.58, 9.1, 9.9, 10.5], "bonds_at_the_saddle": "C–H 1.71 Å", "log10_prefactor": 15.0}, {"step": "CH3CH(CH3)NCHCNCH(CH3)CH3* → CH3CH(CH3)NCHCNC(CH3)CH3* + H*", "times": "2", "rev-vdW-DF2": [0.36, 1.05, 3.2, 4.8, 6.0], "r²SCAN+rVV10": [0.28, 1.07, 2.9, 4.6, 5.8], "optB88-vdW": [0.42, 1.14, 2.2, 4.0, 5.3], "RPBE": [0.67, 1.29, 0.6, 2.7, 4.2], "bonds_at_the_saddle": "C–H 1.75 Å", "log10_prefactor": 14.0}, {"step": "CH3CH(CH3)NCHCNC(CH3)CH3* → CH3CH(CH2)NCHCNC(CH3)CH3* + H*", "times": "2", "rev-vdW-DF2": [0.2, 0.9, 3.9, 5.3, 6.4], "r²SCAN+rVV10": [0.03, 0.83, 4.6, 6.0, 6.9], "optB88-vdW": [0.23, 1.02, 2.6, 4.3, 5.4], "RPBE": [0.1, 1.06, 2.1, 3.9, 5.1], "bonds_at_the_saddle": "C–H 1.53 Å", "log10_prefactor": 13.3}, {"step": "CH3CH(CH2)NCHCNC(CH3)CH3* → CH3CH(CH)NCHCNC(CH3)CH3* + H*", "times": "2", "rev-vdW-DF2": [0.11, 0.52, 9.0, 9.7, 10.3], "r²SCAN+rVV10": [-0.01, 0.49, 9.4, 10.1, 10.6], "optB88-vdW": [0.17, 0.59, 8.3, 9.1, 9.8], "RPBE": [0.17, 0.52, 9.0, 9.7, 10.3], "bonds_at_the_saddle": "C–H 1.65 Å", "log10_prefactor": 14.3}, {"step": "CH3CH(CH)NCHCNC(CH3)CH3* → CH3C(CH3)NCCHN* + CH3CHCH*", "times": "2", "rev-vdW-DF2": [-0.4, 0.73, 6.2, 7.5, 8.4], "r²SCAN+rVV10": [-0.42, 0.75, 6.0, 7.3, 8.3], "optB88-vdW": [-0.39, 0.73, 6.2, 7.5, 8.4], "RPBE": [-0.58, 0.71, 6.5, 7.7, 8.6], "bonds_at_the_saddle": "C–N 2.01 Å", "log10_prefactor": 13.9}, {"step": "CH3C(CH3)NCCHN* → CH3C(CH2)NCCHN* + H*", "times": "2", "rev-vdW-DF2": [0.33, 1.02, 2.3, 4.0, 5.2], "r²SCAN+rVV10": [0.14, 1.03, 2.3, 3.9, 5.1], "optB88-vdW": [0.42, 1.04, 2.2, 3.9, 5.1], "RPBE": [0.58, 1.33, -0.9, 1.3, 2.9], "bonds_at_the_saddle": "C–H 1.63 Å", "log10_prefactor": 13.0}, {"step": "CH3C(CH2)NCCHN* → CH3C(CH)NCCHN* + H*", "times": "2", "rev-vdW-DF2": [-0.07, 0.33, 10.7, 11.2, 11.5], "r²SCAN+rVV10": [-0.11, 0.33, 10.7, 11.2, 11.5], "optB88-vdW": [-0.07, 0.36, 10.4, 10.9, 11.3], "RPBE": [-0.04, 0.36, 10.4, 10.9, 11.3], "bonds_at_the_saddle": "C–H 1.70 Å", "log10_prefactor": 14.1}, {"step": "CH3C(CH)NCCHN* → CH2C(CH)NCCHN* + H*", "times": "2", "rev-vdW-DF2": [0.41, 0.89, 3.9, 5.3, 6.3], "r²SCAN+rVV10": [0.19, 0.8, 4.9, 6.1, 7.0], "optB88-vdW": [0.47, 1.01, 2.7, 4.3, 5.4], "RPBE": [0.87, 0.1, 2.2, 3.6], "bonds_at_the_saddle": "C–H 1.55 Å", "log10_prefactor": 13.2}, {"step": "CH2C(CH)NCCHN* → CH2C(C)NCCHN* + H*", "times": "2", "rev-vdW-DF2": [0.96, 1.51, -0.7, 1.9, 3.7], "r²SCAN+rVV10": [0.94, 1.58, -1.5, 1.2, 3.1], "optB88-vdW": [1.01, 1.55, -1.2, 1.5, 3.3], "RPBE": [1.13, 1.72, -2.9, 0.0, 2.1], "bonds_at_the_saddle": "C–H 1.76 Å", "log10_prefactor": 15.1}, {"step": "CH2C(C)NCCHN* → CHC(C)NCCHN* + H*", "times": "2", "rev-vdW-DF2": [0.22, 0.56, 8.1, 9.0, 9.6], "r²SCAN+rVV10": [0.18, 0.62, 7.5, 8.5, 9.2], "optB88-vdW": [0.23, 0.6, 7.7, 8.6, 9.3], "RPBE": [0.25, 0.61, 7.6, 8.6, 9.3], "bonds_at_the_saddle": "C–H 1.79 Å", "log10_prefactor": 13.9}, {"step": "CHC(C)NCCHN* → CHC(C)N* + CCHN*", "times": "2", "rev-vdW-DF2": [-1.05, 0.82, 5.1, 6.5, 7.5], "r²SCAN+rVV10": [-1.14, 0.89, 4.3, 5.8, 6.9], "optB88-vdW": [-1.17, 0.82, 5.0, 6.5, 7.5], "RPBE": [-1.08, 0.79, 5.4, 6.8, 7.8], "bonds_at_the_saddle": "N–C 1.81 Å", "log10_prefactor": 13.7}, {"step": "CHC(C)N* → CHCC* + N*", "times": "2", "rev-vdW-DF2": [0.85, 1.34, -0.4, 2.1, 3.8], "r²SCAN+rVV10": [0.73, 1.36, -0.6, 1.9, 3.7], "optB88-vdW": [0.8, 1.29, 0.2, 2.6, 4.2], "RPBE": [0.81, 1.36, -0.5, 2.0, 3.7], "bonds_at_the_saddle": "C–N 2.15 Å", "log10_prefactor": 13.9}, {"step": "CCHN* → CHC* + N*", "times": "2", "rev-vdW-DF2": [0.66, 1.08, 2.2, 4.1, 5.5], "r²SCAN+rVV10": [0.46, 0.95, 3.6, 5.3, 6.5], "optB88-vdW": [0.61, 1.05, 2.4, 4.3, 5.7], "RPBE": [0.68, 1.17, 1.2, 3.3, 4.8], "bonds_at_the_saddle": "C–N 2.14 Å", "log10_prefactor": 13.6}, {"step": "CHCC* → C2* + CH*", "times": "2", "rev-vdW-DF2": [0.5, 1.64, -4.0, -1.0, 1.1], "r²SCAN+rVV10": [0.31, 1.75, -5.1, -2.0, 0.3], "optB88-vdW": [0.46, 1.6, -3.5, -0.6, 1.4], "RPBE": [0.43, 1.61, -3.6, -0.7, 1.3], "bonds_at_the_saddle": "C–C 2.26 Å", "log10_prefactor": 13.4}, {"step": "C2* → 2 C*", "times": "2", "rev-vdW-DF2": [0.64, 1.59, -3.5, -0.6, 1.4], "r²SCAN+rVV10": [0.49, 1.84, -6.2, -2.8, -0.5], "optB88-vdW": [0.66, 1.55, -3.1, -0.3, 1.7], "RPBE": [0.55, 1.69, -4.5, -1.5, 0.7], "bonds_at_the_saddle": "C–C 2.17 Å", "log10_prefactor": 13.3}, {"step": "C* + N* → CN*", "times": "4", "rev-vdW-DF2": [-0.33, 1.0, 2.4, 4.3, 5.5], "r²SCAN+rVV10": [-0.25, 1.32, -1.0, 1.5, 3.2], "optB88-vdW": [-0.24, 1.02, 2.3, 4.1, 5.4], "RPBE": [-0.41, 1.07, 1.7, 3.7, 5.0], "bonds_at_the_saddle": "C–N 2.11 Å", "log10_prefactor": 13.1}, {"step": "Co* → Co(s)", "reaction_energy_eV": {"rev-vdW-DF2": 1.18, "r²SCAN+rVV10": 1.08, "optB88-vdW": 1.07, "RPBE": 1.26}}, {"step": "1/2 Co(s) + Si* → 1/2 CoSi2(s)", "times": "2", "reaction_energy_eV": {"rev-vdW-DF2": -0.68, "r²SCAN+rVV10": -0.55, "optB88-vdW": -0.61, "RPBE": -0.56}}, {"step": "CH3CHCH* → CH3CCH* + H*", "times": "4", "rev-vdW-DF2": [0.15, 0.77, 5.6, 6.8, 7.7], "r²SCAN+rVV10": [-0.06, 0.69, 6.5, 7.5, 8.3], "optB88-vdW": [0.21, 0.85, 4.8, 6.1, 7.1], "RPBE": [0.28, 0.86, 4.7, 6.0, 7.0], "bonds_at_the_saddle": "C–H 1.42 Å", "log10_prefactor": 13.6}, {"step": "CH3CCH* → CH3CCH(g)", "times": "4", "rev-vdW-DF2": [2.52, 2.52, -8.2, -3.6, -0.5], "r²SCAN+rVV10": [2.87, 2.87, -11.9, -6.7, -3.1], "optB88-vdW": [2.44, 2.44, -7.3, -2.9, 0.1], "RPBE": [1.69, 1.69, 0.7, 3.6, 5.7], "log10_prefactor": 18.5}, {"step": "CHC* + H* → C2H2*", "times": "2", "rev-vdW-DF2": [-1.01, 0.82, 4.9, 6.4, 7.4], "r²SCAN+rVV10": [-0.97, 0.94, 3.6, 5.3, 6.4], "optB88-vdW": [-1.03, 0.9, 4.0, 5.6, 6.7], "RPBE": [-1.07, 0.85, 4.6, 6.1, 7.1], "bonds_at_the_saddle": "C–H 1.60 Å", "log10_prefactor": 13.6}, {"step": "C2H2* + CH* → CHCHCH*", "times": "2", "rev-vdW-DF2": [-0.79, 1.43, -1.4, 1.2, 3.0], "r²SCAN+rVV10": [-0.64, 1.68, -4.1, -1.0, 1.1], "optB88-vdW": [-0.81, 1.39, -1.0, 1.5, 3.3], "RPBE": [-0.76, 1.48, -1.9, 0.8, 2.7], "bonds_at_the_saddle": "C–C 2.43 Å", "log10_prefactor": 13.8}, {"step": "CHCHCH* + H* → CH2CHCH*", "times": "2", "rev-vdW-DF2": [0.37, 0.6, 2.9, 4.6], "r²SCAN+rVV10": [0.55, 1.42, -1.2, 1.5, 3.3], "optB88-vdW": [0.32, 1.29, 0.2, 2.6, 4.3], "RPBE": [0.28, 1.2, 1.2, 3.4, 5.0], "bonds_at_the_saddle": "C–H 1.77 Å", "log10_prefactor": 13.9}, {"step": "CH2CHCH* + H* → CH3CHCH*", "times": "2", "rev-vdW-DF2": [-0.06, 0.85, 4.4, 6.0, 7.1], "r²SCAN+rVV10": [0.14, 1.02, 2.7, 4.6, 5.9], "optB88-vdW": [-0.11, 0.89, 4.0, 5.6, 6.8], "RPBE": [-0.26, 0.84, 4.5, 6.1, 7.2], "bonds_at_the_saddle": "C–H 1.60 Å", "log10_prefactor": 13.5}, {"step": "CN* + H* → HCN*", "times": "4", "rev-vdW-DF2": [-0.37, 0.52, 7.4, 8.3, 9.0], "r²SCAN+rVV10": [-0.22, 0.87, 3.7, 5.3, 6.4], "optB88-vdW": [-0.38, 0.52, 7.4, 8.3, 9.0], "RPBE": [-0.41, 0.55, 7.1, 8.1, 8.8], "bonds_at_the_saddle": "C–H 1.75 Å", "log10_prefactor": 12.9}, {"step": "HCN* → HCN(g)", "times": "4", "rev-vdW-DF2": [1.46, 1.46, 2.2, 4.8, 6.6], "r²SCAN+rVV10": [1.75, 1.75, -0.9, 2.2, 4.4], "optB88-vdW": [1.39, 1.39, 3.0, 5.4, 7.1], "RPBE": [0.78, 0.78, 9.4, 10.7, 11.7], "log10_prefactor": 17.6}, {"step": "2 H* → H2*", "times": "6", "rev-vdW-DF2": [0.13, 0.34, 10.7, 11.4, 11.8], "r²SCAN+rVV10": [0.29, 0.49, 9.2, 10.1, 10.7], "optB88-vdW": [0.09, 0.34, 10.7, 11.4, 11.8], "RPBE": [0.07, 0.31, 11.1, 11.7, 12.1], "bonds_at_the_saddle": "H–H 1.38 Å", "log10_prefactor": 14.4}, {"step": "H2* → H2(g)", "times": "6", "rev-vdW-DF2": [0.39, 0.39, 11.3, 11.8, 12.2], "r²SCAN+rVV10": [0.52, 0.52, 9.9, 10.7, 11.2], "optB88-vdW": [0.36, 0.36, 11.6, 12.1, 12.4], "RPBE": [0.22, 0.22, 13.0, 13.1, 13.1], "log10_prefactor": 15.3}]}, {"dose": "SiH4", "sum": "2 SiH4(g) → 4 H2(g) + 2 Si*", "steps": [{"step": "SiH4(g) → SiH3* + H*", "times": "2", "note": "No minimum was found for SiH4*, whose pieces stand for it.", "rev-vdW-DF2": [-1.28, 0.0, 5.2, 5.1, 5.1], "r²SCAN+rVV10": [-1.64, 0.0, 5.2, 5.1, 5.1], "optB88-vdW": [-1.17, 0.0, 5.2, 5.1, 5.1], "RPBE": [-0.72, 0.0, 5.2, 5.1, 5.1]}, {"step": "SiH3* → SiH2* + H*", "times": "2", "rev-vdW-DF2": [0.03, 0.17, 11.9, 12.2, 12.4], "r²SCAN+rVV10": [-0.13, 0.16, 12.1, 12.3, 12.5], "optB88-vdW": [0.15, 0.2, 11.6, 11.9, 12.2], "RPBE": [0.06, 0.19, 11.7, 12.0, 12.3], "bonds_at_the_saddle": "Si–H 2.33 Å", "log10_prefactor": 13.7}, {"step": "SiH2* → SiH* + H*", "times": "2", "rev-vdW-DF2": [-0.36, 0.02, 12.9, 12.9, 12.9], "r²SCAN+rVV10": [-0.53, 0.0, 13.0, 13.1, 13.1], "optB88-vdW": [-0.28, 0.09, 12.2, 12.3, 12.4], "RPBE": [-0.4, 0.0, 13.0, 13.1, 13.1], "bonds_at_the_saddle": "Si–H 2.02 Å", "log10_prefactor": 13.1}, {"step": "SiH* → Si* + H*", "times": "2", "rev-vdW-DF2": [0.36, 0.63, 7.0, 8.1, 8.9], "r²SCAN+rVV10": [0.41, 0.77, 5.5, 6.9, 7.9], "optB88-vdW": [0.27, 0.56, 7.8, 8.8, 9.5], "RPBE": [0.41, 0.68, 6.4, 7.7, 8.5], "bonds_at_the_saddle": "Si–H 2.20 Å", "log10_prefactor": 13.7}, {"step": "2 H* → H2*", "times": "4", "values": "as above"}, {"step": "H2* → H2(g)", "times": "4", "values": "as above"}]}]}, "competing_reactions": {"fastest_steps_of_each_reactant_and_ligand": {"Co(iPr-dad)2*": [{"step": "Co(iPr-dad)2* → Co(CH3CH(CH3)NCHCNCH(CH3)CH3)(iPr-dad)* + H*", "values": "as above"}, {"step": "Co(iPr-dad)2* → Co(iPr-dad)2(g)", "rev-vdW-DF2": [1.9, 1.9, 4.3, 7.7, 10.0], "r²SCAN+rVV10": [2.29, 2.29, 0.1, 4.2, 7.1], "optB88-vdW": [2.06, 2.06, 2.6, 6.3, 8.8], "RPBE": [-1.47, 0.0, 13.0, 13.1, 13.1], "log10_prefactor": 24.4}, {"step": "Co(iPr-dad)2* → Co(iPr-dad)* + iPr-dad*", "rev-vdW-DF2": [-3.81, 0.89, 5.5, 7.0, 8.2], "r²SCAN+rVV10": [-3.72, 0.59, 8.6, 9.6, 10.4], "optB88-vdW": [-3.46, 0.92, 5.1, 6.8, 7.9], "RPBE": [-3.68, 0.52, 9.4, 10.3, 10.9], "bonds_at_the_saddle": "Co–N 2.42 Å", "log10_prefactor": 14.8}], "iPr-dad*": [{"step": "iPr-dad* → CH3CH(CH3)NCHCNCH(CH3)CH3* + H*", "values": "as above"}, {"step": "iPr-dad* → iPr-dad(g)", "rev-vdW-DF2": [2.69, 2.69, -7.6, -2.7, 0.6], "r²SCAN+rVV10": [3.12, 3.12, -12.1, -6.5, -2.6], "optB88-vdW": [2.74, 2.74, -8.0, -3.1, 0.3], "RPBE": [0.35, 0.35, 13.0, 13.1, 13.1], "log10_prefactor": 21.0}]}, "the_precursor_alone": {"about": "One dose and purge of the precursor on the clean face at 400 °C, in rev-vdW-DF2's simulation.", "gases_given_off_less_taken_up_per_nm2": {"H2(g)": 9.2, "Co(iPr-dad)2(g)": -0.72, "HCN(g)": 0.61, "CH3CCH(g)": 0.029}, "left_on_each_nm2": {"Si*": 7.4, "Co*": 3.8, "CHC(C)N*": 2.2, "C2*": 1.1, "CHCHCH*": 0.55, "CHCC*": 0.09}, "one_of_its_routes": "Co(iPr-dad)2(g) → Co* + 4 CHC(C)N* + 14 H2(g) + 2 C2*", "steps": [{"step": "Co(iPr-dad)2(g) → Co(iPr-dad)2*", "values": "as above"}, {"step": "Co(iPr-dad)2* → Co(CH3CH(CH3)NCHCNCH(CH3)CH3)(iPr-dad)* + H*", "values": "as above"}, {"step": "Co(CH3CH(CH3)NCHCNCH(CH3)CH3)(iPr-dad)* → Co(iPr-dad)* + CH3CH(CH3)NCHCNCH(CH3)CH3*", "values": "as above"}, {"step": "Co(iPr-dad)* → Co* + iPr-dad*", "values": "as above"}, {"step": "iPr-dad* → CH3CH(CH3)NCHCNCH(CH3)CH3* + H*", "values": "as above"}, {"step": "CH3CH(CH3)NCHCNCH(CH3)CH3* → CH3CH(CH3)NCHCNC(CH3)CH3* + H*", "times": "2", "values": "as above"}, {"step": "CH3CH(CH3)NCHCNC(CH3)CH3* → CH3CH(CH2)NCHCNC(CH3)CH3* + H*", "times": "2", "values": "as above"}, {"step": "CH3CH(CH2)NCHCNC(CH3)CH3* → CH3CH(CH)NCHCNC(CH3)CH3* + H*", "times": "2", "values": "as above"}, {"step": "CH3CH(CH)NCHCNC(CH3)CH3* → CH3C(CH3)NCCHN* + CH3CHCH*", "times": "2", "values": "as above"}, {"step": "CH3C(CH3)NCCHN* → CH3C(CH2)NCCHN* + H*", "times": "2", "values": "as above"}, {"step": "CH3C(CH2)NCCHN* → CH3C(CH)NCCHN* + H*", "times": "2", "values": "as above"}, {"step": "CH3C(CH)NCCHN* → CH2C(CH)NCCHN* + H*", "times": "2", "values": "as above"}, {"step": "CH2C(CH)NCCHN* → CH2C(C)NCCHN* + H*", "times": "2", "values": "as above"}, {"step": "CH2C(C)NCCHN* → CHC(C)NCCHN* + H*", "times": "2", "values": "as above"}, {"step": "CHC(C)NCCHN* → CHC(C)N* + CCHN*", "times": "2", "values": "as above"}, {"step": "CH3CHCH* → CH3CCH* + H*", "times": "2", "values": "as above"}, {"step": "CH3CCH* → CH3CC* + H*", "times": "2", "rev-vdW-DF2": [0.93, 1.73, -3.1, -0.2, 1.9], "r²SCAN+rVV10": [0.89, 1.82, -4.1, -1.0, 1.2], "optB88-vdW": [0.94, 1.83, -4.2, -1.1, 1.1], "RPBE": [0.95, 1.79, -3.7, -0.7, 1.5], "bonds_at_the_saddle": "C–H 1.59 Å", "log10_prefactor": 15.1}, {"step": "CH3CC* → CH2CC* + H*", "times": "2", "rev-vdW-DF2": [0.35, 1.19, 1.0, 3.0, 4.4], "r²SCAN+rVV10": [0.24, 1.26, 0.3, 2.4, 3.9], "optB88-vdW": [0.32, 1.32, -0.4, 1.8, 3.3], "RPBE": [0.42, 1.41, -1.3, 1.1, 2.7], "bonds_at_the_saddle": "C–H 1.70 Å", "log10_prefactor": 13.4}, {"step": "CH2CC* → CHCC* + H*", "times": "2", "rev-vdW-DF2": [0.01, 0.68, 7.3, 8.4, 9.1], "r²SCAN+rVV10": [-0.14, 0.66, 7.5, 8.5, 9.2], "optB88-vdW": [0.11, 0.8, 6.1, 7.3, 8.2], "RPBE": [0.23, 0.86, 5.4, 6.8, 7.7], "bonds_at_the_saddle": "C–H 1.61 Å", "log10_prefactor": 14.4}, {"step": "CCHN* → CHC* + N*", "times": "2", "values": "as above"}, {"step": "CHCC* + N* → CHC(C)N*", "times": "2", "rev-vdW-DF2": [-0.85, 0.5, 7.3, 8.2, 8.9], "r²SCAN+rVV10": [-0.73, 0.63, 5.9, 7.0, 7.8], "optB88-vdW": [-0.8, 0.48, 7.5, 8.3, 9.0], "RPBE": [-0.81, 0.54, 6.8, 7.8, 8.5], "bonds_at_the_saddle": "C–N 2.15 Å", "log10_prefactor": 12.6}, {"step": "CHC* → C2* + H*", "times": "2", "rev-vdW-DF2": [0.43, 1.29, 0.8, 3.1, 4.6], "r²SCAN+rVV10": [0.31, 1.4, -0.4, 2.0, 3.7], "optB88-vdW": [0.41, 1.31, 0.6, 2.9, 4.5], "RPBE": [0.49, 1.3, 0.7, 2.9, 4.5], "bonds_at_the_saddle": "C–H 1.61 Å", "log10_prefactor": 14.4}, {"step": "2 H* → H2*", "times": "14", "values": "as above"}, {"step": "H2* → H2(g)", "times": "14", "values": "as above"}]}, "by_thermodynamics": {"about": "Each reactant's most favourable overall reaction by itself or with the film, whatever its rate, among the calculated solids and this network's gases, by rev-vdW-DF2's free energy at 300 °C.", "Co(iPr-dad)2": {"reaction": "20 CoSi2(s) + Co(iPr-dad)2(g) → Si3N4(s) + 21 CoSi(s) + 16 SiC(s) + 16 H2(g)", "electronic energy, and free energy at 200, 300 and 400 °C with each gas at 1 bar, in eV": {"rev-vdW-DF2": [-11.23, -21.73, -23.21, -24.68], "r²SCAN+rVV10": [-10.96, -21.47, -22.94, -24.41], "optB88-vdW": [-12.04, -22.54, -24.02, -25.49], "RPBE": [-5.83, -16.33, -17.81, -19.28]}, "agreement": "The functionals agree on the sign at 300 °C, where they differ by up to 6.21 eV, or 28% of its mean size."}, "SiH4": {"reaction": "SiH4(g) → Si(s) + 2 H2(g)", "electronic energy, and free energy at 200, 300 and 400 °C with each gas at 1 bar, in eV": {"rev-vdW-DF2": [-0.24, -0.74, -0.84, -0.94], "r²SCAN+rVV10": [-0.18, -0.69, -0.78, -0.88], "optB88-vdW": [-0.2, -0.7, -0.8, -0.9], "RPBE": [0.0, -0.51, -0.6, -0.7]}, "agreement": "The functionals agree on the sign at 300 °C, where they differ by up to 0.24 eV, or 32% of its mean size."}}, "decomposition_in_the_gas": {"method": "Single points in Gaussian bases in our DFT code, on PBE0-D3(BJ) structures, for the single steps that a search with the learned potential OrbMol-v2 found likeliest. Saddles have transition-state theory's rates, and bonds that break without one a ceiling, from rejoining at every collision. The rates are for 10 Pa of the vapour in 100 Pa of N2, and are forward ones alone, so less is lost where the products rejoin. Surfaces, chains and routes of several steps aren't counted, and can be far faster. Against 5 measured rates of silanes' and aluminium alkyls' eliminations at high pressure, the rates were off by a mean factor of 18.1 in ωB97M-V, 19.8 in PBE0-D3(BJ) and 86.0 in r²SCAN-D4. As free-energy barriers, in ωB97M-V, 8 differences between them of over 0.2 eV (0.68 on average) were 29% off, and 100% had the right sign. So ωB97M-V missed our pass mark (tenfold, with differences under 50% off and 85% right in sign). No transition metal's rate was checked, nor the slowing at low pressure. These rates aren't in the simulation.", "Co(iPr-dad)2": {"fastest_at_400_°C": "Co(iPr-dad)2 → Co(CH3CH(CH3)NCHCHNCHCH3)(iPr-dad) + CH3", "doubts": ["The total lacks Co(iPr-dad)2 → Co(CH3CH(CH3)NCHCHNH)(iPr-dad) + CH3CHCH2, which has no rate but may be faster."], "log10 of a ceiling on the calculated channels' forward rate per second at 200, 300 and 400 °C": {"ωB97M-V": [-4.6, -0.4, 2.6], "PBE0-D3(BJ)": [-3.8, 0.3, 3.2], "r²SCAN-D4": [-2.3, 1.6, 4.3], "ωB97M(2)": [-4.8, -0.5, 2.5]}}, "SiH4": {"fastest_at_400_°C": "SiH4 → SiH2 + H2", "doubts": ["This molecule is one of the check's. At 837 °C and high pressure, ωB97M-V's rate for single molecules is 7.4 times too slow."], "log10 of the calculated channels' forward rate per second at 200, 300 and 400 °C": {"ωB97M-V": [-13.9, -9.4, -6.3], "PBE0-D3(BJ)": [-14.8, -10.2, -6.9], "r²SCAN-D4": [-15.2, -10.5, -7.2], "ωB97M(2)": [-14.9, -10.2, -7.0], "CCSD(T)": [-14.4, -9.8, -6.7]}}}}, "simulated_growth": {"about": "Simulated every 25 °C. Growth is the metal's atoms a nm² in the last cycle, and counts from 0.15. It's unlimited, as in chemical vapour deposition, if it's over 30 or if a dose of the precursor by itself still deposits over a quarter as much after 200 to 1,900 s of it, on the shared steps, which lack any traps or routes that this cycle's add. That deposit may then still be changing, by tenfold or more. What one reactant deposits otherwise is named at about that share, and etching is a net loss of the metal. Such rates assume an endless supply of gas. Self-limited growth needn't be saturated, since the cycle may clear the residues that stop a reactant by itself. A window is where growth is self-limited, the metal's share of the deposit is within 9 at.% of the film's, the precursor doesn't go on depositing with its residues, and no foreign solid is named. One is named only if it's favoured at the end of every dose (in unlimited growth, of the precursor's), among the elements and the incomplete set of compounds, nearly all binary, that were calculated. The face also has to hold over one atom a nm² of each of its foreign elements, even if only in whole ligands, so a solid may be favoured within a window too. Of several, the one that gains most for each of its atoms is named, though another may be more stable. All four functionals put every checked deposition from a halide, a carbonyl or RuO4 too far uphill, by about half of its enthalpy's mean size, so a lack of growth, or etching, may be false even where they agree.", "doubt": "The precursor's carbon has no sink in the model's main runs, so any that stays shuts the face, and limits the growth by assumption. A lack of deposition by the precursor alone, or a window's upper end, is therefore no sign that it's stable. In the other limit, if its carbon can also become graphite with no barrier, which may be too easy, the precursor alone first goes on depositing at 500 °C in rev-vdW-DF2. Only bare C atoms and chains become graphite, so any other fragments can jam the face, and delay that by over 100 K.", "rev-vdW-DF2": {"outcomes": {"50 to 100 °C": "no growth of CoSi2, with solid Si3N4 favoured", "125 °C": "no growth of CoSi2, with solid SiC favoured", "150 °C": "no growth of CoSi2, with solid C favoured", "175 to 225 °C": "no growth of CoSi2, with solid SiC favoured", "250 to 275 °C": "no growth of CoSi2, with solid Si3N4 favoured", "300 to 650 °C": "no growth of CoSi2, with solid SiC favoured"}, "°C": [100, 150, 200, 250, 300, 350, 400], "Co in a cycle": [0, 0, 0, 0, 0, 0, 0], "Si in a cycle": [0.0091, 0, 0, 0, 0, 0, 0], "Co from the precursor alone, with no sink for its carbon": [0, 0, 0, 0, 0, 0, 0], "Co from the precursor alone, if its residues can form solids, and its carbon graphite, with no barrier": [0, 0, 0, 0, 0, 0, 0], "still_changing_in_the_last_cycle": "100 °C", "C left in broken ligands by its first dose": [16, 15, 14, 12, 12, 10, 11], "at_400_°C_where_the_cycles_give_no_growth": {"left_on_each_nm2": {"Si*": 15, "CHC(C)N*": 1.6, "CHCC*": 1.6, "C2*": 0.79}, "most_limiting_step": "The face is still slowly filling with C, of which the doses remove less than they bring."}}, "r²SCAN+rVV10": {"outcomes": {"50 to 425 °C": "no growth of CoSi2, with solid Si3N4 favoured", "450 to 650 °C": "no growth of CoSi2, with solid SiC favoured"}, "°C": [100, 150, 200, 250, 300, 350, 400], "Co in a cycle": [0, 0, 0, 0, 0, 0, 0], "Si in a cycle": [0, 0, 0, 0, 0, 0, 0], "Co from the precursor alone, with no sink for its carbon": [0, 0, 0, 0, 0, 0, 0], "Co from the precursor alone, if its residues can form solids, and its carbon graphite, with no barrier": [0, 0, 0, 0, 0, 0, 0], "still_changing_in_the_last_cycle": "75 °C", "C left in broken ligands by its first dose": [15, 15, 15, 13, 12, 12, 11], "at_400_°C_where_the_cycles_give_no_growth": {"left_on_each_nm2": {"Si*": 15, "CHC(C)N*": 2.3, "C2*": 1.6, "N*": 0.95}, "most_limiting_step": "Co(iPr-dad)2* → Co(iPr-dad)* + iPr-dad*, in the dose and purge of Co(iPr-dad)2. Its barrier on the bare face is 0.59 eV. Made ten times faster both ways, it raises the growth a few cycles later from 1.4e-07 to 1.4e-06, the most of 34 tried that pile up no residue. Over the last 20 of 200 more cycles the mean growth is 2.2e-06 with that haste, and 2e-07 without."}}, "optB88-vdW": {"outcomes": {"50 to 100 °C": "no growth of CoSi2, with solid Si3N4 favoured", "125 to 175 °C": "no growth of CoSi2, with solid SiC favoured", "200 to 275 °C": "no growth of CoSi2, with solid Si3N4 favoured", "300 to 650 °C": "no growth of CoSi2, with solid SiC favoured"}, "°C": [100, 150, 200, 250, 300, 350, 400], "Co in a cycle": [0, 0, 0, 0, 0, 0, 0], "Si in a cycle": [0, 0, 0, 0, 0, 0, 0], "Co from the precursor alone, with no sink for its carbon": [0, 0, 0, 0, 0, 0, 0], "Co from the precursor alone, if its residues can form solids, and its carbon graphite, with no barrier": [0, 0, 0, 0, 0, 0, 0.007], "still_changing_in_the_last_cycle": "275 °C", "C left in broken ligands by its first dose": [15, 15, 15, 12, 11, 9.9, 11], "at_400_°C_where_the_cycles_give_no_growth": {"left_on_each_nm2": {"Si*": 15, "CHC(C)N*": 2.1, "CHCC*": 0.99, "C2*": 0.88}, "most_limiting_step": "The face is still slowly filling with C, of which the doses remove less than they bring."}}, "RPBE": {"outcomes": {"50 to 650 °C": "no growth of CoSi2"}, "°C": [100, 150, 200, 250, 300, 350, 400], "Co in a cycle": [0, 0, 0, 0, 0, 0, 0], "Si in a cycle": [0.0081, 0, 0, 0, 0, 0, 0], "Co from the precursor alone, with no sink for its carbon": [0, 0, 0, 0, 0, 0, "etches all within reach"], "Co from the precursor alone, if its residues can form solids, and its carbon graphite, with no barrier": [0, 0, 0, 0, 0, 0, 0], "still_changing_in_the_last_cycle": "100 to 125 °C", "C left in broken ligands by its first dose": [0, 0, 0, 0, 0, 0, 0], "at_400_°C_where_the_cycles_give_no_growth": {"left_on_each_nm2": {"Si*": 15}}}, "rev-vdW-DF2, if every adsorbate crowds every other": {"50 to 75 °C": "no growth of CoSi2", "100 °C": "no growth of CoSi2, with solid Si3N4 favoured", "125 to 225 °C": "no growth of CoSi2, with solid C favoured", "250 to 650 °C": "no growth of CoSi2"}}, "one_simulated_cycle": {"about": "Cycle 100 of rev-vdW-DF2's simulation at 400 °C, on each nm². Only the largest amounts are given.", "doses": [{"dose": "Co(iPr-dad)2", "gases_given_off_less_taken_up": {"H2(g)": 0.0089}, "left_after_its_purge": {"Si*": 15, "CHC(C)N*": 1.6, "CHCC*": 1.6, "C2*": 0.79, "CHCHCH*": 0.41}, "change_in_solids": {}}, {"dose": "SiH4", "gases_given_off_less_taken_up": {}, "left_after_its_purge": {"Si*": 15, "CHC(C)N*": 1.6, "CHCC*": 1.6, "C2*": 0.79, "CHCHCH*": 0.41}, "change_in_solids": {}}], "atoms_still_piling_up_in_each_cycle": {"C": 0.0054}}, "simulated_window_up_to_400_°C": {"rev-vdW-DF2": "none", "r²SCAN+rVV10": "none", "optB88-vdW": "none", "RPBE": "none", "agreement": "No functional has one.", "rev-vdW-DF2, if every adsorbate crowds every other": "none"}}